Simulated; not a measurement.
{"formula": "Ti4SnN2Se", "space_group": "P-6m2", "property": "band gap", "method": {"name": "HSE06, without phonons or spin–orbit coupling", "program": "dft", "known_error": "In our tests HSE06 closed several narrow gaps, of up to 0.3 eV, and an optical one of 0.75 eV. A zero can also be false where the real crystal has a lower symmetry."}, "notes": ["The calculation keeps the crystal's symmetry, so it could miss a gap that needs orbitals or charges to order, or atoms to pair."], "structure": {"cell": {"a": 3.212, "c": 12.379}, "sites": [["Ti", "2g", 0, 0, 0.3509], ["Ti", "2h", "1/3", "2/3", 0.1858], ["Sn", "1a", 0, 0, 0], ["N", "2i", "2/3", "1/3", 0.2675], ["Se", "1d", "1/3", "2/3", 0.5]], "relaxed_in": "r²SCAN", "starting_structure": "a calculated one from the Open Quantum Materials Database"}, "values": {"band_gap_eV": 0.0, "band_gap_with_spin_orbit_eV": null}, "ground_state": {"method": "r²SCAN", "program": "dft", "energy_above_hull_meV_per_atom": 43, "band_gap_eV": 0.0, "band_gap_with_spin_orbit_eV": 0.0, "magnetic_order": "none"}, "notes_on_the_results": {"notes": ["HSE06 with spin–orbit coupling wasn't run, since so plain a metal would have no gap with it either."]}, "run_times": {"this_property": ["HSE06 single point with band energies (8 atoms, 243 k-points, bands at 9 k-points): 46 s on 16 vCPUs (AMD EPYC).", "HSE06 single point (8 atoms, 243 k-points): 17 s on 16 vCPUs (AMD EPYC).", "Together these used 17 vCPU-minutes."]}}